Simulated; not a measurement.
{"formula": "Tm2O2(CN2)", "space_group": "P-3m1", "property": "effective masses", "method": {"name": "r²SCAN without spin–orbit coupling or phonons, as the bare bands' conductivity masses, averaged over each edge's carriers at 300 K", "program": "Our DFT code and BoltzTraP2 26.3.1", "known_error": "We have no test with 4f electrons in the core, and in our tests against HSE06 with spin–orbit coupling, r²SCAN's mean masses were 8% off for the electrons of 12 semiconductors and 13% off for the holes of nine, which were mostly too light."}, "notes": ["A carrier's mass is the harmonic mean over directions.", "The distance to the next band is the least at one k-point, among the states within 0.1 eV of the edge.", "Real 4f levels, which are left out, can lie within the gap, and then take the place of a band edge.", "The remaining notes are on the crystal's structure and ground state.", "Tm is calculated as trivalent, with its 4f electrons held in the core, so their moment and levels are left out. Its PAW file is pslibrary's, regenerated with an added f projector that was set by agreement with VASP.", "The gap in r²SCAN is usually too narrow, but the 4f levels that are left out, above all Pr's and Tb's, can really lie inside a wide gap, and make the real one narrower still."], "values": {"electron_mass_mₑ": 0.69, "electron_masses_by_direction_mₑ": {"in the ab plane": 0.57, "along c": 1.2}, "electron_density_of_states_mass_mₑ": 0.7, "effective_density_of_conduction_states_at_300_K_per_cm3": 1.5e+19, "conduction_bottom_at": "Γ", "distance_to_the_next_conduction_band_eV": 1.24, "hole_mass_mₑ": 2.9, "hole_masses_by_direction_mₑ": {"in the ab plane": 2.5, "along c": 4.0}, "hole_density_of_states_mass_mₑ": 8.1, "effective_density_of_valence_states_at_300_K_per_cm3": 5.8e+20, "valence_top_at": "Γ", "distance_to_the_next_valence_band_eV": 0.0}, "structure": {"cell": {"a": 3.628, "c": 8.085}, "sites": [["Tm", "2d", "1/3", "2/3", 0.3242], ["C", "1a", 0, 0, 0], ["O", "2d", "1/3", "2/3", 0.6024], ["N", "2c", 0, 0, 0.1517]], "relaxed_in": "r²SCAN", "starting_structure": "a calculated one from the Materials Project"}, "ground_state": {"method": "r²SCAN", "program": "our DFT code", "energy_above_hull_meV_per_atom": 0, "magnetic_order_without_4f_moments": "none"}, "notes_on_the_results": {"notes": ["The remaining notes are on the crystal's structure and ground state.", "An estimate puts this formula's other structure higher. It rests on a stored DFT result in VASP's r²SCAN, shifted by a fit to the scale of our DFT code's r²SCAN. Only the shift depends on a structure that a learned potential relaxed."]}, "run_times": {"this_property": ["Our DFT code, r²SCAN single point with band energies, 7 runs (7 atoms, 144 k-points): from 6 s (bands at 1 k-point) to 16 s (bands at 320 k-points) on 4 vCPUs (AMD EPYC), summing to 69 s.", "BoltzTraP2, band interpolation and Boltzmann transport (7 atoms, 3 bands, 556 irreducible k-points): 32 s on 4 vCPUs (AMD EPYC).", "Together these used 6.7 vCPU-minutes."]}}